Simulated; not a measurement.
{"formula": "KInVCl6", "space_group": "P-31c", "property": "magnetic ground state among collinear orders", "method": {"name": "r²SCAN+U+rVV10 (U = 1 eV on V)", "program": "dft", "known_error": "On oxides and halides with a U in our tests, it told rightly whether a magnet has a net moment or is an antiferromagnet in 158 of 184, missed measured ordered moments by 0.3 μB on average, and gave an order to 10 of 11 that really have none. Its competing phases and elements may have used any of our builds. Put on one zero, their energies agreed within 0.13 meV per atom in nine of ten, but about one magnetic run in fifty ended in another state."}, "notes": ["The moments are spins alone, and a site's is that within a sphere whose radius is about 0.4 of its atom's shortest bond.", "In our tests on five chlorides and bromides, the gap in r²SCAN with a U was up to 1.5 eV too narrow.", "The nearest spins form triangles, whose three spins can't all be opposed. So a non-collinear order, which this search leaves out, may be lower."], "caution": "Some of these results are doubtful; see the notes after them.", "values": {"magnetic_order": "antiferromagnetic", "kind_of_order_is_decided_in_this_method": true, "net_moment_μB_per_formula_unit": 0.0, "site_moments_μB": {"V": [2.47, -2.47]}, "list_of_orders": [{"order": "the ground state's order (spins opposed in 2/3 of the V–V pairs at 6.50 Å and 1/3 at 7.71 Å)", "energy_meV_per_magnetic_atom": -3.6}, {"order": "spins opposed in 2/3 of the V–V pairs at 6.50 Å and 2/3 at 7.71 Å", "energy_meV_per_magnetic_atom": -3.6}, {"order": "spins opposed in 2/3 of the V–V pairs at 6.50 Å and half at 7.71 Å", "energy_meV_per_magnetic_atom": -3.6}, {"order": "parallel spins", "energy_meV_per_magnetic_atom": 0}]}, "structure": {"cell": {"a": 6.502, "c": 13.467}, "sites": [["K", "2b", 0, 0, 0], ["In", "2c", "1/3", "2/3", 0.25], ["V", "2d", "2/3", "1/3", 0.25], ["Cl", "12i", 0.0047, 0.3689, 0.6442]], "relaxed_in": "r²SCAN+U+rVV10 (U = 1 eV on V)", "starting_structure": "a calculated one from the Alexandria database"}, "ground_state": {"method": "r²SCAN+U+rVV10", "program": "dft", "energy_above_hull_meV_per_atom": 0}, "notes_on_the_results": {"notes": ["By their coarse meshes of k-points, the list's energies can be several meV off.", "Spins are opposed in 2/3 of the V–V pairs at 6.50 Å and in 1/3 at 7.71 Å. The spins form (100) layers 1.9 to 3.8 Å apart, two up and two down. With its spins parallel, the net moment is 3.00 μB per formula unit, which counts the spin outside the spheres too.", "This is the lowest state found from seven collinear starts. The list's distances and energies, per V, are from rougher runs with fewer k-points, on the structure relaxed from parallel spins. With the full k-points, and relaxed only where that promised a gain, this state lies 3.6 meV per V below parallel spins. Relaxing this order promised next to no gain, so its structure is the one to which the parallel start relaxed. The list leaves out further states, from 0.0 up."]}}